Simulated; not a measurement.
{"formula": "Hg2ZnF8", "space_group": "P-1", "property": "electric field gradients and quadrupole couplings", "method": {"name": "r²SCAN+rVV10", "program": "dft", "known_error": "These runs use the DFT code's usual PAW data, as the ground state did."}, "notes": ["The gradients are for atoms at rest. Vzz is the tensor's principal value of largest size. A coupling is the size of eQVzz/h, for the isotope's tabulated quadrupole moment Q (Stone, IAEA, INDC(NDS)-0833, 2021). A site's number counts its element's sites in the structure's order.", "Spin–orbit coupling is left out, which can move the gradients at and beside Hg. In our tests it moved some heavy elements' by next to nothing, and Bi's in Bi₂Se₃ by over half.", "We haven't compared a gradient at Hg with measurement, so the known error doesn't cover it.", "The gradients are those of the magnetic state, whose order, uneven filling of the orbitals or slight distortion can give a site a gradient or an asymmetry that the structure's symmetry forbids. Where it makes a site's atoms differ, the largest is given. An NQR line leaves out the hyperfine field of that order, which would split it.", "The remaining notes are on the crystal's structure and ground state.", "r²SCAN+rVV10 can choose the wrong magnetic order, or give one to a crystal that really has none."], "caution": "The crystal's structure or ground state is in some doubt; see the notes after the results.", "structure": {"cell": {"a": 4.878, "b": 5.617, "c": 5.72, "alpha": 73.11, "beta": 77.11, "gamma": 78.67}, "sites": [["Hg", "2i", 0.2984, 0.3449, 0.3383], ["Zn", "1a", 0, 0, 0], ["F", "2i", 0.2355, 0.5899, 0.56], ["F", "2i", 0.2393, 0.6575, 0.0361], ["F", "2i", 0.2501, 0.0541, 0.6645], ["F", "2i", 0.2741, 0.1149, 0.1251]], "relaxed_in": "r²SCAN+rVV10", "starting_structure": "a calculated one from the Alexandria database"}, "values": {"sites": {"Hg": {"Vzz_1e21_V_per_m2": 7.83, "asymmetry": 0.77, "Vzz_axis": "at 88° to its shortest bond (to F)", "isotope": "201Hg", "quadrupole_coupling_size_MHz": 73.3, "highest_NQR_line_MHz": 40.1}, "Zn": {"Vzz_1e21_V_per_m2": -2.47, "asymmetry": 0.41, "isotope": "67Zn", "quadrupole_coupling_size_MHz": 7.29, "highest_NQR_line_MHz": 2.12}, "F1": {"Vzz_1e21_V_per_m2": 17.6, "asymmetry": 0.39}, "F2": {"Vzz_1e21_V_per_m2": 17.6, "asymmetry": 0.4}, "F3": {"Vzz_1e21_V_per_m2": 18.6, "asymmetry": 0.34}, "F4": {"Vzz_1e21_V_per_m2": 20.9, "asymmetry": 0.15}}}, "ground_state": {"method": "r²SCAN+rVV10", "program": "dft", "energy_above_hull_meV_per_atom": 35, "magnetic_order": "antiferromagnetic"}, "notes_on_the_results": {"notes": ["The remaining notes are on the crystal's structure and ground state.", "The crystal's relaxation began in space group C2/m with 11 atoms in the primitive cell, and didn't keep that symmetry.", "In r²SCAN+rVV10, a gap as narrow as this crystal's is often half the real one, or less."]}, "run_times": {"this_property": ["r²SCAN+rVV10 single point with electric field gradients (22 atoms, 144 k-points, spin-polarised): 16 s on 16 vCPUs (AMD EPYC)."]}}